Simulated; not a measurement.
{"series": "Ions by the loss of OH from Hf(OH)X2, in the gas", "what_changes": "the ligand X", "about": "These values are gathered from the members' own records, and the series may have further members that aren't given here. A pair of members is compared in the methods that have both. The methods disagree on it if two put it in opposite orders, each by more than any stated margin, and it's otherwise too close to tell if one is within that margin. Signs are counted likewise. A percentage is null where the mean size is within the margin. Agreement between methods doesn't show that they're right.", "quantities": [{"quantity": "the threshold at 0 K of dissociative attachment, with the electron on what is lost, in eV", "methods_and_checks": ["A threshold is the least energy that an electron has to bring for the parts at rest, with no barrier or resonance calculated, and a negative one means that the step gives out energy. Single points in PySCF, in a triple-zeta basis with diffuse functions (quadruple zeta for CCSD(T)), on ωB97X-D3(BJ) structures, with a shared spin–orbit shift and, unless the value is vertical, zero-point energy. A member may never have been made. Each ion has the lowest form that any start reached. Other isomers weren't searched for, and may lie lower. Thresholds of attachment aren't checked against measurements."], "members": [{"member": "e⁻ + HfCp2(OH) → HfCp2 + OH⁻ (X = Cp)", "note": "The singlet of HfCp2 lies too close to its triplet to be sure of its spin.", "ωB97M-V": 3.86, "PBE0-D3(BJ)": 3.76, "r²SCAN-D4": 3.81, "B2GP-PLYP-D3(BJ)": 3.82}, {"member": "e⁻ + HfF2(OH) → HfF2 + OH⁻ (X = F)", "ωB97M-V": 3.72, "PBE0-D3(BJ)": 4.02, "r²SCAN-D4": 4.09, "B2GP-PLYP-D3(BJ)": 3.83, "CCSD(T)": 3.63}, {"member": "e⁻ + HfCl2(OH) → HfCl2 + OH⁻ (X = Cl)", "note": "In the reference determinant of CCSD(T), HfCl2 is a mixture of spins (⟨S²⟩ is 0.51, against 0.00 for a pure singlet), which makes CCSD(T) and B2GP-PLYP-D3(BJ) less sure.", "ωB97M-V": 3.84, "PBE0-D3(BJ)": 4.07, "r²SCAN-D4": 4.2, "B2GP-PLYP-D3(BJ)": 3.99, "CCSD(T)": 3.87}, {"member": "e⁻ + Hf(NMe2)2(OH) → Hf(NMe2)2 + OH⁻ (X = NMe2, dimethylamido)", "ωB97M-V": 3.65, "PBE0-D3(BJ)": 3.86, "r²SCAN-D4": 4.11, "B2GP-PLYP-D3(BJ)": 3.7}], "agreement": {"margin": 0.05, "all methods": {"on_each_member's_sign": {"agree": 4, "disagree": 0}, "on_each_pair's_order": {"agree": 1, "disagree": 2, "too_close_to_tell": 3}}, "PBE0-D3(BJ) against ωB97M-V": {"on_each_member's_sign": {"agree": 4, "disagree": 0}, "on_each_pair's_order": {"agree": 2, "disagree": 2, "too_close_to_tell": 2}, "mean_difference": 0.16, "mean_absolute_difference_as_percent_of_the_mean_size": 5.6, "mean_absolute_difference_in_changes_between_members_as_percent_of_their_mean_size": 162.7}, "r²SCAN-D4 against ωB97M-V": {"on_each_member's_sign": {"agree": 4, "disagree": 0}, "on_each_pair's_order": {"agree": 2, "disagree": 2, "too_close_to_tell": 2}, "mean_difference": 0.285, "mean_absolute_difference_as_percent_of_the_mean_size": 8.2, "mean_absolute_difference_in_changes_between_members_as_percent_of_their_mean_size": 205.3}, "B2GP-PLYP-D3(BJ) against ωB97M-V": {"on_each_member's_sign": {"agree": 4, "disagree": 0}, "on_each_pair's_order": {"agree": 4, "disagree": 0, "too_close_to_tell": 2}, "mean_difference": 0.0675, "mean_absolute_difference_as_percent_of_the_mean_size": 2.3, "mean_absolute_difference_in_changes_between_members_as_percent_of_their_mean_size": 84.0}, "CCSD(T) against ωB97M-V": {"on_each_member's_sign": {"agree": 2, "disagree": 0}, "on_each_pair's_order": {"agree": 1, "disagree": 0}, "mean_difference": -0.03, "mean_absolute_difference_as_percent_of_the_mean_size": 1.6, "mean_absolute_difference_in_changes_between_members_as_percent_of_their_mean_size": 100.0}}}, {"quantity": "the threshold at 0 K of dissociative ionisation, in eV", "methods_and_checks": ["A threshold is the least energy that an electron has to bring for the parts at rest, with no barrier or resonance calculated, and a negative one means that the step gives out energy. Single points in PySCF, in a triple-zeta basis with diffuse functions (quadruple zeta for CCSD(T)), on ωB97X-D3(BJ) structures, with a shared spin–orbit shift and, unless the value is vertical, zero-point energy. A member may never have been made. Each ion has the lowest form that any start reached. Other isomers weren't searched for, and may lie lower. The check that follows covers only the members that are marked as within it. On 16 measured thresholds of dissociative ionisation (of halomethanes, three hydrides and three carbonyls), ωB97M-V is off by a mean of 0.25 eV (2.1%), which passes the limit of 3% that was set beforehand, as do its trends."], "members": [{"member": "e⁻ + HfCp2(OH) → HfCp2⁺ + OH + 2 e⁻ (X = Cp)", "ωB97M-V": 10.79, "PBE0-D3(BJ)": 10.64, "r²SCAN-D4": 10.82, "B2GP-PLYP-D3(BJ)": 10.85}, {"member": "e⁻ + HfF2(OH) → HfF2⁺ + OH + 2 e⁻ (X = F)", "ωB97M-V": 13.21, "PBE0-D3(BJ)": 13.12, "r²SCAN-D4": 13.19, "B2GP-PLYP-D3(BJ)": 13.25, "CCSD(T)": 13.27}, {"member": "e⁻ + HfCl2(OH) → HfCl2⁺ + OH + 2 e⁻ (X = Cl)", "ωB97M-V": 13.21, "PBE0-D3(BJ)": 13.05, "r²SCAN-D4": 13.16, "B2GP-PLYP-D3(BJ)": 13.19, "CCSD(T)": 13.27}, {"member": "e⁻ + Hf(NMe2)2(OH) → Hf(NMe2)2⁺ + OH + 2 e⁻ (X = NMe2, dimethylamido)", "ωB97M-V": 11.23, "PBE0-D3(BJ)": 11.05, "r²SCAN-D4": 11.16, "B2GP-PLYP-D3(BJ)": 11.16}], "agreement": {"margin": 0.05, "all methods": {"on_each_member's_sign": {"agree": 4, "disagree": 0}, "on_each_pair's_order": {"agree": 5, "disagree": 0, "too_close_to_tell": 1}}, "PBE0-D3(BJ) against ωB97M-V": {"on_each_member's_sign": {"agree": 4, "disagree": 0}, "on_each_pair's_order": {"agree": 5, "disagree": 0, "too_close_to_tell": 1}, "mean_difference": -0.145, "mean_absolute_difference_as_percent_of_the_mean_size": 1.2, "mean_absolute_difference_in_changes_between_members_as_percent_of_their_mean_size": 3.0}, "r²SCAN-D4 against ωB97M-V": {"on_each_member's_sign": {"agree": 4, "disagree": 0}, "on_each_pair's_order": {"agree": 5, "disagree": 0, "too_close_to_tell": 1}, "mean_difference": -0.0275, "mean_absolute_difference_as_percent_of_the_mean_size": 0.4, "mean_absolute_difference_in_changes_between_members_as_percent_of_their_mean_size": 3.6}, "B2GP-PLYP-D3(BJ) against ωB97M-V": {"on_each_member's_sign": {"agree": 4, "disagree": 0}, "on_each_pair's_order": {"agree": 5, "disagree": 0, "too_close_to_tell": 1}, "mean_difference": 0.0025, "mean_absolute_difference_as_percent_of_the_mean_size": 0.4, "mean_absolute_difference_in_changes_between_members_as_percent_of_their_mean_size": 4.9}, "CCSD(T) against ωB97M-V": {"on_each_member's_sign": {"agree": 2, "disagree": 0}, "on_each_pair's_order": {"agree": 0, "disagree": 0, "too_close_to_tell": 1}, "mean_difference": 0.06, "mean_absolute_difference_as_percent_of_the_mean_size": 0.5, "mean_absolute_difference_in_changes_between_members_as_percent_of_their_mean_size": null}}}, {"quantity": "the threshold at 0 K of dissociative attachment, with the electron on what remains, in eV", "methods_and_checks": ["A threshold is the least energy that an electron has to bring for the parts at rest, with no barrier or resonance calculated, and a negative one means that the step gives out energy. Single points in PySCF, in a triple-zeta basis with diffuse functions (quadruple zeta for CCSD(T)), on ωB97X-D3(BJ) structures, with a shared spin–orbit shift and, unless the value is vertical, zero-point energy. A member may never have been made. Each ion has the lowest form that any start reached. Other isomers weren't searched for, and may lie lower. Thresholds of attachment aren't checked against measurements."], "members": [{"member": "e⁻ + HfCp2(OH) → HfCp2⁻ + OH (X = Cp)", "ωB97M-V": 5.47, "PBE0-D3(BJ)": 5.04, "r²SCAN-D4": 5.06, "B2GP-PLYP-D3(BJ)": 5.37}, {"member": "e⁻ + HfF2(OH) → HfF2⁻ + OH (X = F)", "ωB97M-V": 4.63, "PBE0-D3(BJ)": 4.68, "r²SCAN-D4": 4.85, "B2GP-PLYP-D3(BJ)": 4.74, "CCSD(T)": 4.64}, {"member": "e⁻ + HfCl2(OH) → HfCl2⁻ + OH (X = Cl)", "ωB97M-V": 4.29, "PBE0-D3(BJ)": 4.37, "r²SCAN-D4": 4.58, "B2GP-PLYP-D3(BJ)": 4.38, "CCSD(T)": 4.31}, {"member": "e⁻ + Hf(NMe2)2(OH) → Hf(NMe2)2⁻ + OH (X = NMe2, dimethylamido)", "ωB97M-V": 5.45, "PBE0-D3(BJ)": 5.35, "r²SCAN-D4": 5.47, "B2GP-PLYP-D3(BJ)": 5.5}], "agreement": {"margin": 0.05, "all methods": {"on_each_member's_sign": {"agree": 4, "disagree": 0}, "on_each_pair's_order": {"agree": 5, "disagree": 0, "too_close_to_tell": 1}}, "PBE0-D3(BJ) against ωB97M-V": {"on_each_member's_sign": {"agree": 4, "disagree": 0}, "on_each_pair's_order": {"agree": 5, "disagree": 0, "too_close_to_tell": 1}, "mean_difference": -0.1, "mean_absolute_difference_as_percent_of_the_mean_size": 3.3, "mean_absolute_difference_in_changes_between_members_as_percent_of_their_mean_size": 38.5}, "r²SCAN-D4 against ωB97M-V": {"on_each_member's_sign": {"agree": 4, "disagree": 0}, "on_each_pair's_order": {"agree": 5, "disagree": 0, "too_close_to_tell": 1}, "mean_difference": 0.03, "mean_absolute_difference_as_percent_of_the_mean_size": 4.7, "mean_absolute_difference_in_changes_between_members_as_percent_of_their_mean_size": 52.8}, "B2GP-PLYP-D3(BJ) against ωB97M-V": {"on_each_member's_sign": {"agree": 4, "disagree": 0}, "on_each_pair's_order": {"agree": 5, "disagree": 0, "too_close_to_tell": 1}, "mean_difference": 0.0375, "mean_absolute_difference_as_percent_of_the_mean_size": 1.8, "mean_absolute_difference_in_changes_between_members_as_percent_of_their_mean_size": 15.4}, "CCSD(T) against ωB97M-V": {"on_each_member's_sign": {"agree": 2, "disagree": 0}, "on_each_pair's_order": {"agree": 1, "disagree": 0}, "mean_difference": 0.015, "mean_absolute_difference_as_percent_of_the_mean_size": 0.3, "mean_absolute_difference_in_changes_between_members_as_percent_of_their_mean_size": 2.9}}}]}